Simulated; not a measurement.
{"film": "amorphous Hf₂Si₂O₅N₂", "gas": "Ar", "method": "Plane-wave PAW DFT in VASP 6.6.1, at Γ, in fixed periodic cells with one neutral molecule or atom of the gas. The learned potential PET-MAD-S 1.6, with D3, proposed the sites and paths, and chose the optimiser's steps. Any structure here was then relaxed on r²SCAN+rVV10's own forces, with a cutoff of 400 eV and VASP's standard PAW datasets for most non-metals. Those settings also gave the vibrations, and leave multiple bonds such as N₂'s about 1% too long. Energies are single points at those structures, with more accurate datasets and a cutoff of 600 eV, in r²SCAN+rVV10, rev-vdW-DF2, PBE0-D3(BJ) and r²SCAN. The last lacks long-range dispersion, and any of them may prefer another site or path than the first's. Spin is assumed to be absent. Energies have no zero-point or thermal term, unless they say so.", "cells": "The film is modelled by 6 periodic cells, with no surface, which were chosen from 12 for a low energy, a wide gap and few dangling bonds. First the learned potential PET-MAD-S 1.6 quenched them from the melt at a median of about 70 K/ps, with springs to keep hot anions from pairing. r²SCAN, in an earlier build of our DFT code, then aged each by keeping whichever of over 100 local disturbances lowered it, and r²SCAN+rVV10 relaxed it to zero stress. This case tried 5 of them, with their atoms relaxed again in VASP.", "check_against_measurements": "This case has no verdict of its own. r²SCAN+rVV10's medians, with zero-point energy, were compared with measurements by marks that were set beforehand. For He, Ne, H₂, O₂, Ar and N₂ in plain, melt-quenched amorphous SiO₂ they're 0.07 eV from silica glass's heats of solution on average, and five bind too strongly. That passes the mark of 0.1 eV, but is 64% of their mean size, so it shows little more than that they're small. SiO₂ of ordinary density that was built by bond switching does the same.", "known_errors": "These are in r²SCAN+rVV10, with percentages of the values' mean size. A case's cells scatter by 0.12 eV (33%) on average, as a standard deviation, so a median of five is itself rough. In cells of 22 films, nearly all of light elements, eight k-points, relaxing at the final settings, or single points in a second code (our DFT code) each moved the value by at most 0.006 eV (under 2%) on average, as did eight copies of the cell with one molecule, in the learned potential. A harder search from another seed found a site more than 0.05 eV lower in 1 of 30 cells, by 0.38 eV (57% of that one).", "film_alone": {"atoms_in_a_cell": {"Hf": 20, "N": 20, "O": 50, "Si": 20}, "density_g_per_cm3": 6.2, "median_gap_at_Γ_eV": {"r²SCAN+rVV10": 3.24, "rev-vdW-DF2": 2.83, "PBE0-D3(BJ)": 5.04, "r²SCAN": 3.29}}, "definitions": "A cell's energy of solution is that of moving one molecule or atom from the vacuum to the lowest site found in that cell, and is negative where it binds. The gas has to stay whole, with no new covalent bond, though it may bind to a metal's ion, and H₂O, NH₃, HF and H₂ to any cation. The potential relaxed it from dozens of starts in each cell, and r²SCAN+rVV10 from the lowest few of those. A real film also has rare sites that cells so small lack, which could hold the first of a gas more tightly. The gas's vibrations are harmonic, with the film held. One whose force constant is negative or under 0.05 eV/Å² is listed as soft, and is raised to that wherever it's used. The film's strain energy is that of its atoms as they stand, with the gas taken away, minus the relaxed film's. Two of the film's atoms count as bonded up to 0.33 Å beyond their covalent radii's sum, but not a metal to a metal, Si or Ge, nor two cations that only share an edge. A bond is listed as broken or made only if their distance also changes by more than 0.5 Å.", "cells_with_a_value": 5, "doubts": ["Some of these results are doubtful; see the notes after them."], "median_energy_of_solution_eV": {"r²SCAN+rVV10": 0.16, "rev-vdW-DF2": 0.31, "PBE0-D3(BJ)": 0.22, "r²SCAN": 0.46}, "methods_with_dispersion_agree": {"on_the_sign": true, "spread_eV": 0.15, "as_a_percent_of_r²SCAN+rVV10's": 94}, "r²SCAN+rVV10's_median_with_the_gas's_zero-point_energy_eV": 0.19, "by_cell": {"cell 1": {"energy_above_the_free_gas_eV": {"r²SCAN+rVV10": 0.84, "rev-vdW-DF2": 0.96, "PBE0-D3(BJ)": 0.94, "r²SCAN": 1.18}, "r²SCAN+rVV10": {"zero-point_energy_above_the_free_gas's_eV": 0.03, "gas's_wavenumbers_per_cm": [140, 150, 240], "nearest_contacts_Å": "Ar···O 2.77, Ar···O 2.78, Ar···O 2.79, Ar···O 2.80, Ar···O 2.81, Ar···O 2.86", "gas's_Bader_charge": -0.02, "from_its_centre_to_the_untouched_film's_nearest_atom_Å": 2.55, "film's_largest_move_Å": "O 0.26", "film's_strain_energy_eV": 0.23, "film's_bonds_changed": "none", "film's_atoms_within_4_Å_of_that_centre": "O -1.26 -1.61 -1.87; O 2.49 -0.63 1.08; O -0.18 0.51 -2.74; O 0.78 1.75 2.05; O -0.20 -1.72 2.22; O -1.92 0.76 1.98; O -2.49 0.72 -1.33; Hf -0.33 0.19 2.89; Si -1.66 -0.18 -2.43; O 0.15 2.87 -0.69; N 1.85 -1.50 -2.06; Si 1.37 -0.17 -2.96; Hf 3.27 -0.40 -0.86; N 2.31 1.13 -2.39; Si -0.99 -3.12 -1.36; N -1.47 -3.25 0.24; Hf 0.53 3.47 1.11; Hf 2.91 1.22 1.91; Si -0.54 -3.25 1.70"}}, "cell 2": {"energy_above_the_free_gas_eV": {"r²SCAN+rVV10": -0.35, "rev-vdW-DF2": -0.27, "PBE0-D3(BJ)": -0.3, "r²SCAN": -0.07}, "r²SCAN+rVV10": {"zero-point_energy_above_the_free_gas's_eV": 0.01, "gas's_wavenumbers_per_cm": [50, 70, 110], "nearest_contacts_Å": "Ar···O 3.12, Ar···Hf 3.25, Ar···N 3.25, Ar···N 3.29, Ar···O 3.42, Ar···O 3.45", "gas's_Bader_charge": -0.02, "from_its_centre_to_the_untouched_film's_nearest_atom_Å": 3.1, "film's_largest_move_Å": "N 0.06", "film's_strain_energy_eV": 0.01, "film's_bonds_changed": "none", "film's_atoms_within_4_Å_of_that_centre": "O 2.83 0.47 -1.23; Hf -1.16 2.91 0.84; N -0.13 -0.26 3.23; N -1.50 0.37 -2.90; O 1.10 1.09 -3.05; O 0.19 -2.95 1.78; N -1.66 2.79 -1.18; O -2.36 -2.46 0.98; Hf -1.32 -1.94 2.68; O -2.51 1.83 1.88; O 0.80 3.47 0.73; O -0.67 -3.14 -1.82; Si 2.39 1.63 -2.29; Si -2.29 1.78 -2.39; O -3.78 -0.29 0.32; Si -0.08 0.35 -3.83; Si -3.42 -1.81 -0.01; O -0.37 2.66 2.81; O 1.95 3.01 -1.58; O -2.95 -2.03 -1.63; O -2.75 -0.46 2.86"}}, "cell 3": {"energy_above_the_free_gas_eV": {"r²SCAN+rVV10": 0.33, "rev-vdW-DF2": 0.47, "PBE0-D3(BJ)": 0.39, "r²SCAN": 0.62}, "r²SCAN+rVV10": {"zero-point_energy_above_the_free_gas's_eV": 0.02, "gas's_wavenumbers_per_cm": [70, 100, 210], "nearest_contacts_Å": "Ar···O 2.75, Ar···O 2.76, Ar···O 2.89, Ar···O 2.90, Ar···Si 3.10, Ar···Hf 3.22", "gas's_Bader_charge": -0.01, "from_its_centre_to_the_untouched_film's_nearest_atom_Å": 2.4, "film's_largest_move_Å": "O 0.36", "film's_strain_energy_eV": 0.18, "film's_bonds_changed": "none", "film's_atoms_within_4_Å_of_that_centre": "O -0.39 0.40 -2.69; O 1.68 -0.32 2.16; O -0.38 -2.32 1.68; O -1.70 2.32 -0.36; Si 0.67 -1.54 2.61; Hf -0.91 2.15 -2.22; O -1.04 -2.11 -2.23; O -1.95 0.59 2.52; Si -0.13 -1.11 -3.11; O -3.19 -0.68 0.62; O 0.96 2.91 1.35; O 1.44 -1.43 -2.73; O 2.90 2.08 -0.11; N 0.73 3.29 -1.51; Si 1.72 3.30 -0.10; Hf 2.13 1.74 2.70; Si 2.94 -1.20 -2.21; O 3.42 0.28 -1.80; Si -0.94 0.71 3.75; Si -3.44 0.36 1.88; O -0.14 -0.78 3.87"}}, "cell 4": {"energy_above_the_free_gas_eV": {"r²SCAN+rVV10": 0.16, "rev-vdW-DF2": 0.31, "PBE0-D3(BJ)": 0.22, "r²SCAN": 0.46}, "r²SCAN+rVV10": {"zero-point_energy_above_the_free_gas's_eV": 0.02, "gas's_wavenumbers_per_cm": [100, 130, 170], "nearest_contacts_Å": "Ar···O 2.81, Ar···O 2.83, Ar···O 2.94, Ar···O 2.99, Ar···O 3.04, Ar···O 3.12", "gas's_Bader_charge": -0.02, "from_its_centre_to_the_untouched_film's_nearest_atom_Å": 2.61, "film's_largest_move_Å": "O 0.22", "film's_strain_energy_eV": 0.1, "film's_bonds_changed": "none", "film's_atoms_within_4_Å_of_that_centre": "O -1.77 -1.89 -1.11; O 1.44 2.37 -0.59; O -1.06 2.59 -0.89; O -0.53 -2.01 2.15; O 2.72 -1.33 0.25; O 2.14 -0.27 -2.26; O 1.57 -0.66 2.62; O -2.62 1.59 0.95; N -0.92 0.59 3.12; Hf -2.20 -2.46 0.69; Si 0.35 2.91 -1.67; Si -0.01 -0.82 3.28; Si 2.46 -1.74 1.75; Si -2.61 2.54 -0.36; Hf 2.53 -2.13 -1.62; N 0.57 2.04 -3.16; Si 1.62 0.63 -3.48; O -3.05 -1.27 2.08; Hf -2.90 0.68 2.62"}}, "cell 5": {"energy_above_the_free_gas_eV": {"r²SCAN+rVV10": 0.06, "rev-vdW-DF2": 0.18, "PBE0-D3(BJ)": 0.12, "r²SCAN": 0.36}, "r²SCAN+rVV10": {"zero-point_energy_above_the_free_gas's_eV": 0.02, "gas's_wavenumbers_per_cm": [80, 120, 160], "nearest_contacts_Å": "Ar···O 2.84, Ar···O 2.89, Ar···O 2.91, Ar···O 3.02, Ar···O 3.11, Ar···O 3.11", "gas's_Bader_charge": -0.01, "from_its_centre_to_the_untouched_film's_nearest_atom_Å": 2.68, "film's_largest_move_Å": "O 0.18", "film's_strain_energy_eV": 0.07, "film's_bonds_changed": "none", "film's_atoms_within_4_Å_of_that_centre": "O -1.65 -2.05 1.05; O 0.13 2.89 -0.01; O 2.72 -1.01 0.25; O -2.47 -1.04 -1.39; O 1.99 1.33 -1.98; O 1.98 0.81 2.25; Si -2.82 -1.42 0.14; O -1.80 1.83 -1.88; O 0.35 -1.29 -3.02; O -0.51 0.17 3.34; Si -1.14 3.10 -1.12; O -3.35 -0.19 1.01; O 2.82 2.16 0.15; Hf 3.60 0.57 -0.89; Si 1.06 0.32 3.65; Si 2.69 2.24 1.76; Hf 1.70 0.02 -3.53; Si -1.21 -3.60 1.10"}}}, "notes_on_the_results": {"doubts": ["At cell 3's lowest site, the film's relaxation with the gas taken out failed, so that energy may include a settling of the film's own."]}, "run_times": ["r²SCAN+rVV10 relaxation and vibrations of the free gas, in VASP (1 atoms): 98 s on 16 vCPUs (Intel Xeon).", "single points in r²SCAN+rVV10, then rev-vdW-DF2, then r²SCAN, then PBE0-D3(BJ), in VASP, 16 runs (1 to 111 atoms): 177 to 3,748 s each on 16 vCPUs (AMD EPYC, Intel Xeon).", "r²SCAN+rVV10 relaxation of the film alone, in VASP, 10 runs (110 atoms): 228 to 1,183 s each on 16 vCPUs (AMD EPYC, Intel Xeon).", "the search for sites and paths with the learned potential PET-MAD-S 1.6, 5 runs (111 atoms): 1,043 to 7,267 s each on 16 vCPUs (AMD EPYC, Intel Xeon).", "r²SCAN+rVV10 relaxation of the gas at a site, in VASP, 10 runs (111 atoms): 183 to 382 s each on 16 vCPUs (AMD EPYC, Intel Xeon).", "r²SCAN+rVV10 search for the saddle at a top, in VASP, 20 runs (111 atoms): 435 to 4,198 s each on 16 vCPUs (AMD EPYC, Intel Xeon).", "r²SCAN+rVV10 relaxations from both sides of the highest top, in VASP, 5 runs (111 atoms): 1,296 to 4,568 s each on 16 vCPUs (AMD EPYC).", "single points in r²SCAN+rVV10, in VASP, 10 runs (110 atoms): 338 to 705 s each on 16 vCPUs (AMD EPYC, Intel Xeon).", "r²SCAN+rVV10 vibrations of the gas in the held film, in VASP, 10 runs (111 atoms): 502 to 1,197 s each on 16 vCPUs (AMD EPYC, Intel Xeon).", "a relaxation of the film alone, in VASP, with no result: 920 s on 16 vCPUs (Intel Xeon)."]}